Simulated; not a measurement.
{"formula": "Sr4BiAsO", "space_group": "I4mm", "property": "spin–orbit splittings at the band edges", "method": {"name": "r²SCAN with spin–orbit coupling", "program": "dft", "known_error": "In our tests on 11 semiconductors with no atom heavier than tellurium, r²SCAN's split-off energies were typically 5% under the measured ones (in Carrier and Wei, arXiv:cond-mat/0403409), while its gaps are usually too narrow, and its spin splittings have had only one test against measurement (Sakano et al., arXiv:1205.3005)."}, "notes": ["The bands, and so the gap, were made self-consistent with spin–orbit coupling, with no atom moved.", "Coordinates of k are in the reciprocal axes of the conventional cell.", "The remaining notes are on the crystal's structure and ground state.", "Without spin–orbit coupling, the gap in r²SCAN+rVV10 of a compound of Pb, Bi or Po can be far wider than the real one, as it is in PbTe and Bi₂Te₃.", "With spin–orbit coupling a gap in r²SCAN+rVV10 is usually too narrow, so it needn't be nearer the real one than the gap without."], "values": {"r²SCAN_gap_without_the_coupling_eV": 1.45, "r²SCAN_gap_with_the_coupling_eV": 1.06, "valence_top_at": "Γ", "conduction_bottom_at": "zone-boundary point k = (0, 0, 1)", "valence_spin_splitting_meV": 0, "valence_spin_splitting_coefficient_α_eV_Å": "under 0.05", "conduction_spin_splitting_meV": 0, "conduction_spin_splitting_coefficient_α_eV_Å": "under 0.05"}, "structure": {"cell": {"a": 4.888, "c": 17.271}, "sites": [["Sr", "2a", 0, 0, 0], ["Sr", "2a", 0, 0, 0.3514], ["Sr", "4b", 0, 0.5, 0.1586], ["Bi", "2a", 0, 0, 0.8036], ["As", "2a", 0, 0, 0.5315], ["O", "2a", 0, 0, 0.143]], "relaxed_in": "r²SCAN+rVV10", "starting_structure": "a calculated one, made by putting other elements into a structure from the Materials Project or the Crystallography Open Database and relaxing it with the learned potential PET-OMat"}, "ground_state": {"method": "r²SCAN+rVV10", "program": "dft", "energy_above_hull_meV_per_atom": 0, "magnetic_order": "none"}, "notes_on_the_results": {"notes": ["Without the coupling, the valence edge at Γ has three levels within 290 meV. With it, the second pair of levels there lies 275 meV lower than the first, and the third 872 meV lower. The closest fit to one threefold level has a split-off energy of 693 meV. That doesn't count as a value, since without the coupling another level lies 511 meV lower, and the coupling here may be strong enough to mingle the two.", "Without the coupling, the conduction edge isn't a threefold level that lies clear of the other bands, so it gets no split-off energy.", "Spins at the valence edge: the band's two branches lie within 1 meV of each other. Near Γ they have no splitting that is linear in k, or one with a coefficient under 0.05 eV Å. The fit gives about 0.014, which is too small to be resolved here.", "Spins at the conduction edge: the band's two branches lie within 1 meV of each other. Near the zone-boundary point k = (0, 0, 1) they have no splitting that is linear in k, or one with a coefficient under 0.05 eV Å. The fit gives about 0.019, which is too small to be resolved here."]}, "run_times": {"this_property": ["r²SCAN single point, 2 runs (7 atoms): 7 s (75 k-points) and 8 s (243 k-points) on 4 vCPUs (AMD EPYC).", "r²SCAN single point with band energies, 4 runs (7 atoms, 75 k-points): from 7 s (bands at 6 k-points) to 12 s (bands at 50 k-points) on 4 vCPUs (AMD EPYC), summing to 36 s.", "r²SCAN+SOC single point with band energies (7 atoms, 75 k-points, with a search for the band edges over many further k-points): 21 s on 16 vCPUs (AMD EPYC).", "Together these used 9.0 vCPU-minutes."]}}